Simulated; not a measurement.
{"formula": "La2MgNiO6", "space_group": "R-3", "property": "point defect", "of": {"defect": "N on O's site"}, "method": {"name": "r²SCAN supercell at one k-point, searched from several starting structures in PBEsol, corrected for its size, and set against HSE06's band edges", "program": "VASP 6.6.1, with our DFT code for the band edges and the permittivity, our DFT code for the search for higher spins, and pydefect 0.10.1 for the correction", "known_error": "Twenty-four acceptors' levels were 0.26 eV from measured ones on average, and mostly too deep; formation energies were 0.5 eV off for Schottky and Frenkel pairs, nearly all in halides, and a like calculation of neutral oxygen vacancies was 0.8 eV off."}, "notes": ["Charges from +3 to −1 were calculated, in a supercell of 80 atoms whose images lie 10.8 Å apart. There, at one mean-value k-point, away from Γ, VASP relaxed 17 defect structures with PBEsol, and then, with r²SCAN, the best at each charge that the defect held. A relaxation stops, often at its first step in the second functional, once it is predicted to gain under 4 meV more in the first or 8 meV in the second, and that gain is counted. One that runs out of steps may have up to 50 meV left. The size correction (after Kumagai and Oba) uses a static permittivity of 22 to 27 by axis.", "N₂ and O₂ are taken as no richer than at 1000 K and 1 bar, and all else is at 0 K.", "The remaining notes are on the crystal's structure and ground state.", "The gap in r²SCAN is typically 20 to 30% too narrow, by our tests."], "caution": "Some of these results are doubtful; see the notes after them.", "structure": {"cell": {"a": 5.474, "c": 13.174}, "sites": [["La", "6c", 0, 0, 0.2508], ["Mg", "3a", 0, 0, 0], ["Ni", "3b", 0, 0, 0.5], ["O", "18f", 0.0152, 0.4572, 0.2475]], "relaxed_in": "r²SCAN", "starting_structure": "a calculated one from the Materials Project"}, "values": {"host_band_gap_eV": 2.67, "stable_charges": null, "transition_levels": [{"charges": "+3/+2", "above_valence_band_eV": null, "below_conduction_band_eV": null}, {"charges": "+2/+1", "above_valence_band_eV": null, "below_conduction_band_eV": null}, {"charges": "+1/0", "above_valence_band_eV": null, "below_conduction_band_eV": null}, {"charges": "0/-1", "above_valence_band_eV": null, "below_conduction_band_eV": null}], "formation_energy_with_fermi_level_at_valence_band_top_eV": {"+3": null, "+2": null, "+1": null, "0": 4.45, "-1": 6.38}, "formation_energy_with_fermi_level_in_mid_gap_eV": null, "growth_for_these_energies": {"favours_the_defect": "most", "chemical_potentials_from_elements_at_0_K_eV": {"N": -1.03, "O": -1.33}, "in_equilibrium_with": ["N₂ gas at 1000 K and 1 bar", "solid MgO from the Materials Project", "solid LaNiO₃ from the Materials Project", "solid La₂O₃ from the Materials Project"]}, "unpaired_electrons": {"+3": null, "+2": null, "+1": null, "0": 1, "-1": 0}, "capture_of_a_carrier": {"charge_before": -1, "captures": "hole", "zero_phonon_line_eV": 1.93, "relaxation_energy_eV": 0.55, "mean_phonon_energy_meV": 49, "huang_rhys_factor": null, "classical_barrier_to_nonradiative_capture_eV": null, "emission_peak_if_radiative_eV": 1.38, "emission_width_at_300_K_eV": 0.45}}, "ground_state": {"method": "r²SCAN", "program": "our DFT code", "energy_above_hull_meV_per_atom": 0, "magnetic_order": "none"}, "notes_on_the_results": {"notes": ["Aligned by the mean electrostatic potential, HSE06's valence-band top lies 0.65 eV below r²SCAN's, and its conduction-band bottom 0.47 eV above r²SCAN's, whose gap is 1.55 eV with the supercell's settings. Unless it is said below, a deep level stays put while those edges move, so its depth changes by that edge's shift.", "At a charge of −1, it has 1 Ni at 1.86 Å, 1 Mg at 2.04 Å and 3 La at 2.42 to 2.67 Å, where O had 1 Ni at 1.87 Å, 1 Mg at 2.02 Å and 3 La at 2.46 to 2.74 Å. At a charge of 0, with one unpaired electron and 71% of the atoms' spin on one N, it has 1 Ni at 1.82 Å, 1 Mg at 2.11 Å and 3 La at 2.53 to 2.74 Å, where O had 1 Ni at 1.87 Å, 1 Mg at 2.02 Å and 3 La at 2.46 to 2.74 Å. At a charge of +1, it has 1 O at 1.44 Å, 1 Ni at 1.85 Å, 1 Mg at 2.19 Å and 1 La at 2.57 Å, where O had 1 Ni at 1.87 Å, 1 Mg at 2.02 Å and 3 La at 2.46 to 2.74 Å (of which 2 La are now 2.97 to 3.17 Å away), and lies 0.6 Å off the site. At a charge of +2, with one unpaired electron and 59% of the atoms' spin on one N, it has 1 O at 1.34 Å, 1 Ni at 1.83 Å and 1 La at 2.72 Å, where O had 1 Ni at 1.87 Å, 1 Mg at 2.02 Å and 3 La at 2.46 to 2.74 Å (of which 2 La are now 3.00 to 3.16 Å away and 1 Mg is now 2.27 Å away), and lies 0.6 Å off the site, and one O atom has moved 0.8 Å towards the defect's site. At a charge of +3, with two unpaired electrons and 34% of the atoms' spin on one N, it has 1 O at 1.32 Å, 1 Ni at 1.84 Å and 1 La at 2.70 Å, where O had 1 Ni at 1.87 Å, 1 Mg at 2.02 Å and 3 La at 2.46 to 2.74 Å (of which 2 La are now 3.14 to 3.24 Å away and 1 Mg is now 2.34 Å away), and lies 0.7 Å off the site, and one O atom has moved 0.7 Å towards the defect's site.", "Where a closed shell's last filled and first empty orbitals lay close in energy and were at least partly localised, our DFT code relaxed it in r²SCAN both without spin and as a triplet. For the charge of +3, where they lay 0.28 eV apart, the triplet was then relaxed in VASP too, and there it lies 0.30 eV lower than the closed shell, and so takes its place. For the charge of −1, where they lay 0.77 eV apart, the triplet lies 0.40 eV higher than the closed shell. No state with opposed spins and no net moment was sought.", "At a charge of −1 the defect can capture a hole from the valence-band top, which frees 1.93 eV. The atoms then move, by 2.2 amu^½ Å in mass-weighted distance, and give 0.55 eV to phonons, so the emission peaks at 1.38 eV. Of that relaxation, 0.23 eV is the correction for the cell's size, mostly for the ions' polarisation beyond it. The motion and its forces are only those within the cell. By the forces that set off that motion, the phonons' mean energy is 49 meV. That makes the band 0.39 eV wide at half its height in the cold, and 0.45 eV at 300 K. The classical barrier to capture and the Huang–Rhys factor are too sensitive to the small forces that were left on the initial structure to be given. Any error in HSE06's gap passes into these energies. Stiff modes rule the phonons' mean energy, so a Huang–Rhys factor made from it would be a lower bound. In our tests in GaN, this method's emission peaks were 0.15 to 0.9 eV too low.", "The spin isn't settled, since with two unpaired electrons the charge of +1 lies only about 0.01 eV higher than with none.", "This method gives each carrier all of its band edge's move from r²SCAN to HSE06, or none of it, though a carrier may really take a part. Carriers that several atoms near the defect share are given none, which may leave the calculated state too low at a charge of +3. So the energy at a charge of +3 turns on that, and isn't settled. That leaves the list of stable charges and the level (+3/+2) unsettled.", "The charge +1 came out stable by no more than this method's error, so it may not be stable at all. Each charge's spin was chosen at a k-point that splits degenerate levels, and in PBEsol unless another came close there or a triplet was run as above, so a higher one may be the true one. Only the nearest neighbours are listed, so longer bonds may be left out. The host's Ni may turn high-spin beside a defect, which wasn't sought, so lower states may have been missed. In such a compound of Ni, HSE06's gap may be too wide as well as too narrow, and the levels' depths err with it. The edges' error also passes into the formation energies of charged states, and of those with a shallow or localised carrier.", "With two or more holes, this defect may have a lower structure than the search found, since the atoms around it can then bond or move in more ways than were tried. So the values that this is likeliest to change aren't given, and the others are for the structures that were found."]}, "run_times": {"this_property": ["Our DFT code, r²SCAN single point (10 atoms, 98 k-points): 15 s on 4 vCPUs (Intel Xeon).", "Our DFT code, HSE06 single point with band energies (10 atoms, 98 k-points, bands at 1 k-point): 42 s on 16 vCPUs (Intel Xeon).", "Our DFT code, r²SCAN single point with band energies (10 atoms, 162 k-points, bands at 4 k-points): 8 s on 4 vCPUs (Intel Xeon).", "Our DFT code, r²SCAN DFPT Γ-point phonons, permittivity and Born charges with their ground state (10 atoms, 5×5×5 k-mesh, further k-points of its own for the field's response): 14 s on 16 vCPUs (AMD EPYC).", "pydefect, finite-size charge corrections, 28 runs: 2 to 4 s each on 4 vCPUs, summing to 76 s.", "Our DFT code, r²SCAN relaxation of a supercell's atoms, to compare its spins, 4 runs (80 atoms, 1 k-point): from 67 s (2 steps) to 11 min (spin-polarised, 6 steps) on 4 vCPUs (Intel Xeon), summing to 18 min.", "Its runs, timed or not, include those on the perfect crystal, and any on an element, but not those behind its hull of competing phases."]}}